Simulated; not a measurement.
{"formula": "Pa2SeBr8", "space_group": "C2/m", "property": "effective masses", "method": {"name": "r²SCAN+rVV10 without spin–orbit coupling or phonons, as the bare bands' conductivity masses, averaged over each edge's carriers at 300 K", "program": "The DFT code and BoltzTraP2 26.3.1"}, "notes": ["The layers lie in the ab plane.", "A carrier's mass is the harmonic mean over directions.", "The distance to the next band is the least at one k-point, among the states within 0.1 eV of the edge.", "Values are capped at 50 mₑ. A heavier mass is only rough, and the interpolation's noise can make it far too light.", "In reality an actinide's 5f bands are much changed by spin–orbit coupling and by correlation, which are left out, so the figures for any edge that is made of them are only a rough guide.", "Coordinates of k are in the reciprocal axes of the conventional cell.", "The remaining notes are on the crystal's structure and ground state.", "Few compounds of Pa have been made, so a missing competing phase is likelier than usual.", "Where empty 5f levels set the gap, that in r²SCAN+rVV10 can be far narrower than a hybrid functional's, and we haven't tested it against measurement.", "With spin–orbit coupling a gap in r²SCAN+rVV10 is usually too narrow, so it needn't be nearer the real one than the gap without."], "caution": "Some of these results are doubtful; see the notes after them.", "values": {"electron_mass_mₑ": 12, "electron_masses_by_direction_mₑ": {"along a": 6.1, "along b": 12, "normal to the ab plane": "over 50"}, "electron_mass_within_layers_mₑ": 8.0, "electron_density_of_states_mass_mₑ": 16, "effective_density_of_conduction_states_at_300_K_per_cm3": 1.6e+21, "conduction_bottom_at": "Γ", "distance_to_the_next_conduction_band_eV": 0.0, "hole_mass_mₑ": 1.1, "hole_masses_by_direction_mₑ": {"along b": 0.49, "along a": 1.8, "normal to the ab plane": "over 50"}, "hole_mass_within_layers_mₑ": 0.77, "hole_density_of_states_mass_mₑ": 2.9, "effective_density_of_valence_states_at_300_K_per_cm3": 1.3e+20, "valence_top_at": "zone-boundary point k = (0, 0, 0.5)", "distance_to_the_next_valence_band_eV": 0.35}, "structure": {"cell": {"a": 14.133, "b": 8.848, "c": 7.645, "beta": 113.42}, "sites": [["Pa", "4i", 0.1936, 0, 0.0067], ["Se", "2a", 0, 0, 0], ["Br", "4i", 0.1288, 0, 0.6326], ["Br", "4i", 0.2955, 0, 0.3826], ["Br", "8j", 0.137, 0.3128, 1.0048]], "relaxed_in": "r²SCAN+rVV10", "starting_structure": "a calculated one from the Alexandria database"}, "ground_state": {"method": "r²SCAN+rVV10", "program": "dft", "energy_above_hull_meV_per_atom": 63, "magnetic_order": "none"}, "notes_on_the_results": {"notes": ["Electrons, whose edge lies at Γ: 6.09 mₑ along a, 11.5 along b and 1500 normal to the ab plane, with a harmonic mean of 11.9. Within the layers the mass runs from 6.09 mₑ along a to 11.5 along b, with a harmonic mean of 7.95. Their density-of-states mass, with all bands and valleys, is 16.1 mₑ. At the edge's own wavevector, the next band lies 0.06 eV higher. Among the states within 0.1 eV of the edge, that vertical distance falls to zero.", "The valence band comes within 0.02 eV of its top at Γ too.", "Holes, whose edge lies at the zone-boundary point k = (0, 0, 0.5): 0.49 mₑ along b, 1.80 along a and 22000 normal to the ab plane, with a harmonic mean of 1.15. Within the layers the mass runs from 0.49 mₑ along b to 1.80 along a, with a harmonic mean of 0.77. Their band comes within 0.02 eV of that edge at Γ, where the gap counts as direct. Their density-of-states mass, with all bands and valleys, is 2.94 mₑ. At the edge's own wavevector, the next band lies 0.45 eV lower. Among the states within 0.1 eV of the edge, that vertical distance falls to about 0.35 eV.", "HSE06 puts the conduction bottom at zone-boundary point k = (0, 0, 0.5), so the electrons' masses may differ from these.", "With spin–orbit coupling the conduction bottom is at the zone-boundary point k = (0, 0, 0.5), so the electrons' masses may differ from these.", "The interpolation failed our checks on a uniform k-mesh of 144 points, so these masses are from one of 392, with any finer points near the band edges.", "The remaining notes are on the crystal's structure and ground state.", "The crystal's relaxation moved far from the starting structure."], "on_the_method": {"known_error": "We have no test on bands as narrow as its electrons', whose masses depend strongly on the functional, and whose real carriers often hop as small polarons."}}, "run_times": {"this_property": ["r²SCAN+rVV10 single point with band energies, 10 runs (11 atoms, 24 k-points): from 10 s (bands at 46 k-points) to 56 s (bands at 746 k-points) on 16 vCPUs (Intel Xeon), summing to 5.2 min.", "r²SCAN+rVV10 single point with band energies (11 atoms, 24 k-points, bands at 2 k-points): 12 s on 4 vCPUs (Intel Xeon).", "BoltzTraP2, band interpolation and Boltzmann transport, 2 runs (11 atoms, 11 bands): 6 s (554 irreducible k-points) and 21 s (1,587 irreducible k-points) on 4 vCPUs (Intel Xeon).", "Together these used 85 vCPU-minutes."]}}